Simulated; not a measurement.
{"formula": "C10H12ClNO3", "space_group": "P2_1", "property": "effective masses", "method": {"name": "r²SCAN+rVV10 without spin–orbit coupling or phonons, as the bare bands' conductivity masses, averaged over each edge's carriers at 300 K", "program": "The DFT code and BoltzTraP2 26.3.1"}, "notes": ["A carrier's mass is the harmonic mean over directions.", "The distance to the next band is the least at one k-point, among the states within 0.1 eV of the edge.", "A density-of-states mass gives the effective density of states at 300 K, and can lie under the conductivity mass where a band isn't parabolic.", "Values are capped at 50 mₑ. A heavier mass is only rough, and the interpolation's noise can make it far too light.", "Coordinates of k are in the reciprocal axes of the conventional cell.", "The remaining notes are on the crystal's structure and ground state.", "In a crystal of molecules, the gap in r²SCAN+rVV10 was typically 35 to 45% narrower than by G₀W₀ in our tests."], "caution": "Some of these results are doubtful; see the notes after them.", "structure": {"cell": {"a": 7.098, "b": 7.343, "c": 9.437, "beta": 95.55}, "sites": [["C", "2a", 0.0717, 0, 0.3965], ["C", "2a", 0.1083, 0.6723, 0.8102], ["C", "2a", 0.1177, 0.5506, 0.6784], ["C", "2a", 0.1183, 0.0437, 0.5386], ["C", "2a", 0.1427, 0.5388, 0.9351], ["C", "2a", 0.2072, 0.9081, 0.3255], ["C", "2a", 0.2814, 0.4063, 0.8763], ["C", "2a", 0.2883, 0.2207, 0.945], ["C", "2a", 0.3825, 0.8688, 0.396], ["C", "2a", 0.4134, 0.9228, 0.5375], ["H", "2a", 0.025, 0.2466, 0.1904], ["H", "2a", 0.0125, 0.4635, 0.9499], ["H", "2a", 0.0188, 0.1134, 0.6001], ["H", "2a", 0.1451, 0.1634, 0.9337], ["H", "2a", 0.1763, 0.8636, 0.2161], ["H", "2a", 0.2037, 0.6137, 0.6012], ["H", "2a", 0.2235, 0.7717, 0.8183], ["H", "2a", 0.3429, 0.6199, 0.0806], ["H", "2a", 0.3361, 0.235, 0.0582], ["H", "2a", 0.3637, 0.0708, 0.786], ["H", "2a", 0.4244, 0.4665, 0.8843], ["H", "2a", 0.493, 0.8009, 0.3449], ["O", "2a", 0.2036, 0.6203, 0.0663], ["O", "2a", 0.2104, 0.3847, 0.7305], ["O", "2a", 0.416, 0.101, 0.8845], ["N", "2a", 0.2873, 0.0058, 0.6084], ["Cl", "2a", 0.3687, 0.3785, 0.3678]], "relaxed_in": "r²SCAN+rVV10", "starting_structure": "a measured one from the Crystallography Open Database"}, "values": {"electron_mass_mₑ": 4.7, "electron_masses_by_direction_mₑ": {"along b": 3.4, "at 8° from the normal to the bc plane": 3.5, "at 8° from c": 16}, "electron_density_of_states_mass_mₑ": 4.8, "effective_density_of_conduction_states_at_300_K_per_cm3": 2.6e+20, "conduction_bottom_at": "zone-boundary point k = (0, 0, 0.5)", "distance_to_the_next_conduction_band_eV": 0.19, "hole_mass_mₑ": 20, "hole_masses_by_direction_mₑ": {"at 2° from [101]": 9.2, "along b": 39, "at 14° from [10−1]": "over 50"}, "hole_density_of_states_mass_mₑ": 15, "effective_density_of_valence_states_at_300_K_per_cm3": 1.5e+21, "valence_top_at": "near k = (0.29, 0, 0.07)", "distance_to_the_next_valence_band_eV": 0.0}, "ground_state": {"method": "r²SCAN+rVV10", "program": "dft", "energy_above_hull_meV_per_atom": 264, "magnetic_order": "none"}, "notes_on_the_results": {"notes": ["Holes, whose edge lies at a point near k = (0.29, 0, 0.07): 9.20 mₑ at 2° from [101], 38.6 along b and 56 at 14° from [10−1], with a harmonic mean of 19.7. Their density-of-states mass, with all bands and valleys, is 15.1 mₑ. At the edge's own wavevector, the next band lies 0.08 eV lower. Among the states within 0.1 eV of the edge, that vertical distance falls to zero.", "HSE06 puts the valence top at zone-boundary point k = (0, 0, 0.5), so the holes' masses may differ from these."], "on_the_method": {"known_error": "We have no test on crystals of molecules or on bands as narrow as its electrons' and holes', whose masses depend strongly on the functional, and whose real carriers often hop as small polarons."}}, "run_times": {"this_property": ["r²SCAN+rVV10 single point with band energies, 6 runs (54 atoms, 24 k-points): from 6 s (bands at 1 k-point) to 70 s (bands at 245 k-points) on 16 vCPUs, summing to 4.0 min.", "BoltzTraP2, band interpolation and Boltzmann transport (54 atoms, 6 bands, 349 irreducible k-points): 3 s on 4 vCPUs (AMD EPYC).", "Together these used 64 vCPU-minutes."]}}